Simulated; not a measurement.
{"formula": "Rb4Y3InO8", "space_group": "R-3m", "property": "effective masses", "method": {"name": "r²SCAN without spin–orbit coupling or phonons, as the bare bands' conductivity masses, averaged over each edge's carriers at 300 K", "program": "The DFT code and BoltzTraP2 26.3.1", "known_error": "In our tests against HSE06 with spin–orbit coupling, r²SCAN's mean masses were 8% off for the electrons of 12 semiconductors and 13% off for the holes of nine, which were mostly too light."}, "notes": ["A carrier's mass is the harmonic mean over directions.", "The distance to the next band is the least at one k-point, among the states within 0.1 eV of the edge.", "The calculated cell is nearly 4 copies of a smaller one. That folds the bands, so the next band can be the same one, brought from another wavevector.", "The remaining notes are on the crystal's structure and ground state.", "The gap in r²SCAN is typically 20 to 30% too narrow, by our tests."], "values": {"electron_mass_mₑ": 0.38, "electron_masses_by_direction_mₑ": {"in the ab plane": 0.34, "along c": 0.5}, "electron_density_of_states_mass_mₑ": 0.38, "effective_density_of_conduction_states_at_300_K_per_cm3": 5.9e+18, "distance_to_the_next_conduction_band_eV": 0.76, "hole_mass_mₑ": 2.8, "hole_masses_by_direction_mₑ": {"in the ab plane": 2.5, "along c": 3.9}, "hole_density_of_states_mass_mₑ": 7.0, "effective_density_of_valence_states_at_300_K_per_cm3": 4.7e+20, "distance_to_the_next_valence_band_eV": 0.0}, "structure": {"cell": {"a": 6.893, "c": 19.489}, "sites": [["Rb", "3a", 0, 0, 0], ["Rb", "9e", 0.5, 0, 0], ["Y", "9d", 0.5, 0, 0.5], ["In", "3b", 0, 0, 0.5], ["O", "6c", 0, 0, 0.225], ["O", "18h", 0.1644, 0.8356, 0.5591]], "relaxed_in": "r²SCAN", "starting_structure": "a calculated one from the Alexandria database"}, "ground_state": {"method": "r²SCAN", "program": "dft", "energy_above_hull_meV_per_atom": 23, "magnetic_order": "none"}, "run_times": {"this_property": ["r²SCAN single point with band energies, 2 runs (16 atoms, 50 k-points): 12 s (bands at 8 k-points) and 16 s (bands at 32 k-points) on 4 vCPUs (Intel Xeon).", "r²SCAN single point with band energies, 4 runs (16 atoms, 50 k-points): from 12 s (bands at 193 k-points) to 28 s (bands at 235 k-points) on 16 vCPUs, summing to 69 s.", "BoltzTraP2, band interpolation and Boltzmann transport (16 atoms, 10 bands, 432 irreducible k-points): 15 s on 4 vCPUs (Intel Xeon).", "Together these used 21 vCPU-minutes."]}}